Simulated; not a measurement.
{"material": "amorphous SiO₂/largely crystalline HfO₂ with an oxide layer of 75% Tl and 25% Sc", "family": "dipole layers between amorphous silica and largely crystalline hafnia", "design": {"dopant": "Sc", "codopant": "Tl", "share": 75}, "added_cations_1e14_per_cm2": {"Sc": 1.81, "Tl": 5.44}, "method": "Learned potentials made this structure. NEP89 quenched the two films, and PET-MAD relaxed them, and then, with every mass set to 25 u, melted the middle of the stack at 5000 K, held it at 3200 K for 4.5 ps, cooled it to 1400 K in 9 ps and then to 100 K, and relaxed it. r²SCAN at 500 eV (PAW, Γ point, dipole correction) then relaxed it for up to 12 steps, towards 0.12 eV/Å. Atoms tagged 0 stayed where the potentials put them, and those tagged 2 moved as one body. The undoped stacks' and crystalline oxides' values were calculated beforehand in the DFT code, with the same PAW files. A threshold shift is the vacuum step of a blank, which is the same stack with a layer of HfO₂, less this stack's.", "check_against_measurements": "This method missed its check: for six elements, differences between mean shifts were 0.32 V off, where 0.25 was allowed and predicting no change gives 0.44. That supports a large change's direction, and not its size. The other quantities are unchecked. Measured with Sc alone, in other stacks: −0.05 V for a whole film of its oxide, with fixed charge taken out (Adachi et al., ECS Transactions 11(4), 157, 2007). No measured shift was compared for Tl.", "limits": "There is no silicon channel, gate metal or fixed charge, and the layer was put at the interface by hand. The potentials have no explicit long-range electrostatics. PET-MAD's energies favour large dipoles more than r²SCAN's do, so it probably exaggerates differences between layers. The slab's free faces can set its gap. The melt's height is fixed by an assumed volume for each oxide, which the added thickness mostly repeats.", "note": "This is one small glass. Its step scatters from glass to glass by 0.6 to 1.2 V, depending on the layer, so only the mean of many is a prediction. A state's shares are as the DFT code divides it among the atoms, and another division would give other shares.", "zero_of_the_shifts": "The blank only adds HfO₂ to HfO₂, which should shift nothing, yet its vacuum step lies 0.26 ± 0.05 V from that of the stack with no layer, for an unknown cause. So the zero of these shifts is unsure by about that much, and those from the blank were mostly more negative than the measured ones.", "threshold_shift_of_all_cells_V": {"mean": -1.043, "standard_error": 0.072, "cells": 125, "mean_from_the_stack_with_no_layer": -0.776}, "r2SCAN": {"vacuum_step_hafnia_less_silica_eV": -0.393, "slab_gap_eV": 3.414, "highest_filled_state_shares": {"O": 0.59, "Si": 0.03, "Hf": 0.01, "Tl": 0.37, "Sc": 0.0}, "lowest_empty_state_shares": {"O": 0.3, "Si": 0.01, "Hf": 0.01, "Tl": 0.66, "Sc": 0.01}, "threshold_shift_V": -1.2, "largest_force_left_eV_per_angstrom": 0.084, "dopants": {"Sc": {"effective_coordination_number": 5.46, "oxygen_bond_angstrom": 2.119, "share_of_its_oxygens_on_Si": 0.33, "share_of_its_oxygens_on_Hf": 0.75}, "Tl": {"effective_coordination_number": 4.04, "oxygen_bond_angstrom": 2.728, "share_of_its_oxygens_on_Si": 0.79, "share_of_its_oxygens_on_Hf": 0.38}}, "Si_O_Si_bridges": 43, "oxygens_on_one_Si": 10, "O_O_bonds": 0}, "structure_from_the_learned_potentials": {"cell_angstrom": [10.5, 10.5, 29.0], "elements": "O O O Si O O Si O O Si Si Si O O Si Si O Si O Si O Si Si Si O O Si O Si O O O Si Si O O Si O O Si O O Si O O O O O O O O O O Si O Si Si O O Si O O O O O O O O Si O O O O O O O Hf Hf Hf Hf Hf Hf O Hf O Hf O O O O Hf O Hf O O O Hf O O Hf O O O O O O Hf Hf O O O O Hf Hf O O O O O O O O O O Hf O O O O O Hf Hf Hf Hf O Hf O Hf O O O O O Hf Tl O O O O Sc Tl Tl O Tl O Sc Tl Tl", "tags": "10010000100000111011110111110010001010000100001011110011000110000111010121122221211111121222112222112211111121212121211121222121221122221212122111111111111111", "positions_angstrom": [[9.874, 9.226, 13.743], [1.394, 6.51, 7.516], [8.62, 4.161, 5.259], [0.665, 6.978, 11.098], [8.257, 10.079, 8.798], [5.277, 7.773, 5.73], [3.845, 8.242, 6.298], [9.301, 0.424, 6.697], [5.16, 8.401, 10.154], [4.896, 7.31, 9.009], [1.675, 0.043, 8.884], [8.517, 4.153, 8.387], [9.757, 8.275, 7.43], [2.667, 0.768, 7.847], [8.115, 10.453, 10.389], [6.844, 2.449, 13.362], [5.326, 2.306, 12.687], [6.628, 7.547, 6.584], [4.224, 6.036, 9.772], [2.64, 0.228, 11.986], [4.173, 2.126, 10.099], [1.172, 6.722, 16.294], [4.367, 3.67, 6.301], [5.51, 9.335, 11.441], [9.035, 9.432, 11.23], [9.847, 6.969, 12.107], [7.775, 2.891, 10.605], [1.025, 8.509, 11.561], [2.022, 5.938, 6.133], [6.277, 7.185, 8.151], [6.554, 10.442, 10.81], [3.202, 4.806, 6.167], [3.911, 0.792, 6.837], [8.727, 9.536, 7.348], [6.529, 2.638, 9.608], [3.847, 7.892, 7.902], [10.007, 8.657, 12.279], [3.892, 2.138, 5.879], [4.679, 3.568, 7.891], [0.535, 7.675, 8.236], [0.061, 2.708, 6.427], [8.623, 1.49, 10.713], [7.195, 4.681, 5.929], [7.486, 8.92, 6.516], [1.434, 8.998, 8.48], [0.747, 5.16, 5.417], [1.179, 6.987, 17.937], [3.81, 9.864, 6.056], [0.058, 6.974, 9.6], [7.627, 1.099, 13.765], [6.21, 8.609, 12.665], [2.819, 1.868, 12.222], [7.202, 4.192, 7.467], [10.064, 4.243, 6.078], [6.885, 3.251, 14.771], [3.547, 5.785, 11.277], [5.148, 2.332, 8.819], [7.341, 6.294, 5.868], [0.371, 0.977, 8.683], [4.129, 2.643, 11.653], [2.013, 0.213, 10.455], [2.702, 7.331, 5.544], [9.688, 4.899, 7.53], [8.979, 2.593, 8.503], [5.714, 4.137, 5.451], [1.879, 5.918, 11.177], [3.753, 4.197, 11.581], [8.383, 4.343, 9.995], [9.943, 1.676, 7.552], [4.18, 6.651, 12.417], [5.21, 1.019, 7.832], [4.107, 10.046, 11.922], [9.868, 0.837, 23.741], [4.591, 9.529, 18.025], [2.819, 9.643, 19.996], [1.118, 3.23, 21.725], [2.871, 4.647, 22.207], [1.118, 1.985, 23.313], [8.124, 7.229, 23.316], [9.737, 5.758, 18.239], [6.37, 4.648, 22.206], [8.2, 3.062, 19.5], [1.296, 8.075, 15.445], [8.106, 8.371, 19.589], [9.823, 4.439, 20.044], [2.773, 0.15, 17.996], [7.999, 7.038, 17.993], [8.13, 8.479, 21.734], [2.47, 5.751, 16.173], [1.12, 5.758, 21.926], [9.871, 9.893, 22.219], [1.122, 8.479, 21.733], [0.978, 3.146, 19.616], [8.076, 4.541, 18.084], [9.874, 8.526, 23.696], [2.87, 8.528, 23.689], [8.12, 1.982, 23.311], [2.868, 3.28, 23.682], [4.207, 1.54, 18.523], [6.398, 5.787, 18.487], [9.869, 3.278, 23.687], [4.619, 0.509, 21.923], [9.858, 7.151, 19.729], [4.705, 6.839, 18.031], [9.884, 9.657, 20.06], [0.974, 9.572, 18.034], [4.564, 8.199, 19.602], [0.886, 9.98, 15.075], [4.621, 5.762, 21.918], [1.369, 1.604, 18.399], [6.367, 3.279, 23.677], [2.891, 4.07, 19.962], [2.868, 9.896, 22.216], [6.146, 0.344, 18.343], [2.874, 6.085, 23.735], [6.403, 4.424, 20.08], [8.122, 0.505, 21.927], [6.496, 1.918, 19.585], [0.939, 4.404, 18.092], [6.297, 9.622, 20.081], [2.869, 0.839, 23.738], [7.545, 3.315, 12.138], [1.117, 0.507, 21.928], [4.617, 3.235, 21.723], [6.369, 9.896, 22.215], [4.808, 4.339, 18.018], [6.371, 6.085, 23.734], [10.241, 5.946, 16.202], [8.125, 3.23, 21.725], [8.122, 5.758, 21.923], [9.896, 0.48, 18.315], [4.76, 3.132, 19.591], [4.618, 1.985, 23.307], [4.623, 7.232, 23.313], [9.87, 6.083, 23.739], [9.871, 4.645, 22.211], [9.83, 1.87, 19.879], [1.121, 7.23, 23.318], [2.499, 0.22, 16.051], [6.372, 8.527, 23.687], [2.849, 7.05, 19.803], [4.621, 8.484, 21.731], [6.367, 0.839, 23.736], [1.122, 8.267, 19.608], [6.712, 6.222, 12.631], [8.598, 2.027, 17.728], [8.056, 9.912, 18.223], [6.373, 7.133, 19.96], [9.932, 0.48, 16.088], [7.982, 1.704, 15.787], [4.511, 2.729, 15.767], [0.785, 2.982, 10.894], [1.774, 10.356, 13.273], [0.949, 3.6, 15.76], [6.319, 0.976, 16.473], [3.002, 5.65, 18.238], [7.463, 9.166, 14.742], [4.028, 8.053, 14.462]]}, "structure_after_r2SCAN": {"cell_angstrom": [10.5, 10.5, 29.0], "elements": "O O O Si O O Si O O Si Si Si O O Si Si O Si O Si O Si Si Si O O Si O Si O O O Si Si O O Si O O Si O O Si O O O O O O O O O O Si O Si Si O O Si O O O O O O O O Si O O O O O O O Hf Hf Hf Hf Hf Hf O Hf O Hf O O O O Hf O Hf O O O Hf O O Hf O O O O O O Hf Hf O O O O Hf Hf O O O O O O O O O O Hf O O O O O Hf Hf Hf Hf O Hf O Hf O O O O O Hf Tl O O O O Sc Tl Tl O Tl O Sc Tl Tl", "tags": "10010000100000111011110111110010001010000100001011110011000110000111010121122221211111121222112222112211111121212121211121222121221122221212122111111111111111", "positions_angstrom": [[9.695, 9.168, 13.703], [1.394, 6.51, 7.516], [8.62, 4.161, 5.259], [0.593, 6.942, 11.081], [8.257, 10.079, 8.798], [5.277, 7.773, 5.73], [3.845, 8.242, 6.298], [9.301, 0.424, 6.697], [5.097, 8.409, 10.152], [4.896, 7.31, 9.009], [1.675, 0.043, 8.884], [8.517, 4.153, 8.387], [9.757, 8.275, 7.43], [2.667, 0.768, 7.847], [8.053, 10.426, 10.382], [6.802, 2.459, 13.25], [5.31, 2.331, 12.56], [6.628, 7.547, 6.584], [4.212, 6.033, 9.757], [2.596, 0.216, 11.981], [4.135, 2.107, 10.054], [0.908, 6.785, 16.038], [4.367, 3.67, 6.301], [5.46, 9.318, 11.453], [8.947, 9.364, 11.188], [9.76, 6.9, 12.069], [7.783, 2.882, 10.568], [0.928, 8.468, 11.569], [2.022, 5.938, 6.133], [6.277, 7.185, 8.151], [6.489, 10.429, 10.789], [3.202, 4.806, 6.167], [3.911, 0.792, 6.837], [8.727, 9.536, 7.348], [6.521, 2.64, 9.597], [3.847, 7.892, 7.902], [9.893, 8.588, 12.252], [3.892, 2.138, 5.879], [4.679, 3.568, 7.891], [0.535, 7.675, 8.236], [0.061, 2.708, 6.427], [8.585, 1.455, 10.698], [7.195, 4.681, 5.929], [7.486, 8.92, 6.516], [1.434, 8.998, 8.48], [0.747, 5.16, 5.417], [0.9, 7.025, 17.677], [3.81, 9.864, 6.056], [0.016, 6.964, 9.574], [7.539, 1.085, 13.62], [6.197, 8.565, 12.633], [2.81, 1.852, 12.215], [7.202, 4.192, 7.467], [10.064, 4.243, 6.078], [6.814, 3.272, 14.643], [3.486, 5.777, 11.24], [5.148, 2.332, 8.819], [7.341, 6.294, 5.868], [0.371, 0.977, 8.683], [4.074, 2.647, 11.587], [2.022, 0.182, 10.443], [2.702, 7.331, 5.544], [9.688, 4.899, 7.53], [8.979, 2.593, 8.503], [5.714, 4.137, 5.451], [1.82, 5.901, 11.14], [3.676, 4.188, 11.528], [8.378, 4.348, 9.982], [9.943, 1.676, 7.552], [4.088, 6.633, 12.404], [5.21, 1.019, 7.832], [4.055, 10.012, 11.977], [9.537, 0.936, 23.458], [4.285, 9.622, 17.768], [2.498, 9.731, 19.724], [0.788, 3.329, 21.442], [2.54, 4.747, 21.924], [0.788, 2.084, 23.03], [7.794, 7.329, 23.033], [9.4, 5.851, 17.928], [6.04, 4.748, 21.923], [7.882, 3.173, 19.245], [1.196, 8.144, 15.244], [7.789, 8.46, 19.303], [9.499, 4.562, 19.753], [2.488, 0.251, 17.784], [7.668, 7.14, 17.692], [7.799, 8.578, 21.451], [2.173, 5.768, 15.899], [0.789, 5.857, 21.643], [9.54, 9.993, 21.936], [0.791, 8.578, 21.45], [0.643, 3.256, 19.337], [7.747, 4.633, 17.796], [9.544, 8.625, 23.413], [2.539, 8.627, 23.406], [7.789, 2.082, 23.028], [2.537, 3.379, 23.399], [3.914, 1.646, 18.246], [6.076, 5.88, 18.201], [9.538, 3.378, 23.404], [4.288, 0.608, 21.64], [9.538, 7.249, 19.409], [4.378, 6.939, 17.742], [9.589, 9.742, 19.783], [0.685, 9.635, 17.727], [4.252, 8.288, 19.332], [0.676, 10.048, 14.964], [4.291, 5.861, 21.635], [1.069, 1.668, 18.21], [6.037, 3.378, 23.394], [2.558, 4.185, 19.653], [2.537, 9.995, 21.932], [5.836, 0.442, 18.094], [2.544, 6.184, 23.452], [6.077, 4.532, 19.799], [7.791, 0.605, 21.644], [6.18, 2.034, 19.307], [0.543, 4.428, 17.744], [5.974, 9.714, 19.804], [2.539, 0.938, 23.455], [7.574, 3.332, 12.09], [0.787, 0.606, 21.645], [4.286, 3.335, 21.44], [6.039, 9.996, 21.932], [4.503, 4.431, 17.739], [6.041, 6.185, 23.451], [9.943, 6.097, 15.889], [7.795, 3.329, 21.442], [7.792, 5.858, 21.64], [9.622, 0.577, 18.114], [4.447, 3.238, 19.316], [4.288, 2.084, 23.024], [4.292, 7.331, 23.03], [9.54, 6.183, 23.456], [9.541, 4.744, 21.928], [9.514, 1.98, 19.662], [0.791, 7.33, 23.034], [2.278, 0.374, 15.839], [6.042, 8.627, 23.404], [2.542, 7.137, 19.54], [4.29, 8.583, 21.448], [6.037, 0.938, 23.452], [0.812, 8.34, 19.326], [6.611, 6.164, 12.709], [8.314, 2.111, 17.527], [7.758, 10.011, 17.975], [6.055, 7.226, 19.67], [9.684, 0.568, 15.906], [7.786, 1.698, 15.628], [4.273, 2.684, 15.486], [0.548, 2.89, 11.402], [1.568, 10.417, 13.162], [0.658, 3.721, 15.42], [6.049, 0.987, 16.212], [2.711, 5.725, 17.988], [7.307, 9.13, 14.756], [3.863, 7.882, 14.564]]}, "run_times": ["melt and quench of 2 cells with the learned potential PET-MAD, 64 runs (158 atoms): 2,250 to 5,019 s each on 4 vCPUs (AMD EPYC, Intel Xeon).", "r²SCAN relaxation, 125 runs (158 atoms): 89 to 966 s each on 16 vCPUs (AMD EPYC, Intel Xeon).", "HSE06 single point, 4 runs (158 atoms): 521 to 695 s each on 16 vCPUs (AMD EPYC, Intel Xeon)."]}